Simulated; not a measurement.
{"formula": "Na3NbS4", "space_group": "Fdd2", "property": "relaxed structure and formation energy", "method": {"name": "r²SCAN", "program": "dft", "known_error": "On compounds other than oxides and halides in our tests, it missed measured formation enthalpies by 0.06 eV per atom and volumes by 1.6% on average. Its competing phases and elements may have used any of our builds. Put on one zero, their energies agreed within 0.13 meV per atom in nine of ten, but about one magnetic run in fifty ended in another state."}, "notes": ["The hull is built from a list of measured and predicted phases of these elements, in the same method. Most of those were relaxed by a learned potential and then loosely by DFT, which in a few left the potential's cell as it was.", "In our tests the cohesive energies of 22 transition metals missed by 0.4 eV per atom on average, and a compound carries its elements' errors in proportion.", "A label such as Na1 counts that element's sites, in the structure's order.", "The formation energy is relative to bcc Na, bcc Nb and orthorhombic S₈.", "Our list of phases has no other structure of this formula, so none was compared.", "The gap in r²SCAN is typically 20 to 30% too narrow, by our tests."], "values": {"formation_energy_eV_per_atom": -1.325, "energy_above_hull_meV_per_atom": 0, "cohesive_energy_eV_per_atom": 4.01, "band_gap_eV": 2.57, "gap_is_direct": true, "least_direct_gap_eV": 2.57, "density_g_per_cm3": 2.52, "volume_Å3_per_atom": 23.88, "magnetic_order": "none", "dimensions_of_bonding": 3, "is_polar": true, "nearest_neighbours_Å": {"Nb–S": 2.27, "Na–S": 2.81}, "neighbours": {"Na1 and Na2": "6 S (4 at 2.85 to 2.92 and 2 at 3.27 to 3.28 Å) [NaS₆ octahedron, uneven bonds, angles 74 to 108°]", "Na3": "6 S at 2.81 to 3.12 Å [NaS₆ octahedron, uneven bonds, angles 74 to 112°]", "Na4 and Na7": "6 S at 2.81 to 2.99 Å [NaS₆ octahedron, angles 75 to 106°]", "Na5": "6 S at 2.93 to 3.18 Å", "Na6": "6 S at 2.93 to 3.39 Å [2 more S at 3.72 to 3.75 Å]", "Nb1 and Nb2": "4 S at 2.27 to 2.29 Å [NbS₄ tetrahedron]", "S1, S3, S4 and S6": "1 Nb at 2.27 to 2.28 Å and 4 Na at 2.81 to 3.12 Å", "S2, S5, S7 and S8": "1 Nb at 2.28 to 2.29 Å and 5 Na at 2.81 to 3.39 Å"}, "shortest_distances_of_other_pairs_Å": {"Na–Na": 3.48, "Na–Nb": 3.53}, "lowest_mixture_of_other_formulas": [{"formula": "Na5Nb7S14", "space_group": "C2/c", "share_of_atoms": 0.464, "formation_energy_eV_per_atom": -1.431, "structure_is_by_analogy": true}, {"formula": "Na2S2", "space_group": "P6_3/mmc", "share_of_atoms": 0.429, "formation_energy_eV_per_atom": -1.007, "structure_is_from": "the Materials Project"}, {"formula": "Na2S", "space_group": "Fm-3m", "share_of_atoms": 0.107, "formation_energy_eV_per_atom": -1.274, "structure_is_from": "the Materials Project"}], "energy_above_that_mixture_meV_per_atom": -93}, "structure": {"cell": {"a": 27.14, "b": 28.484, "c": 7.907}, "sites": [["Na", "8a", 0, 0, 0], ["Na", "8a", 0, 0, 0.4836], ["Na", "16b", 0.0029, 0.2467, 0.0143], ["Na", "16b", 0.0261, 0.3771, 0.7277], ["Na", "16b", 0.0938, 0.1442, 0.366], ["Na", "16b", 0.1101, 0.3437, 0.1552], ["Na", "16b", 0.1209, 0.4725, 0.2219], ["Nb", "16b", 0.0105, 0.1147, 0.7974], ["Nb", "16b", 0.1233, 0.007, 0.293], ["S", "16b", -0.0005, 0.3446, 0.0532], ["S", "16b", 0.0504, 0.1586, 0.9959], ["S", "16b", 0.0547, 0.0487, 0.7443], ["S", "16b", 0.0564, 0.0536, 0.2486], ["S", "16b", 0.0645, 0.4062, 0.4069], ["S", "16b", 0.0753, 0.2869, 0.7444], ["S", "16b", 0.0833, 0.2497, 0.2959], ["S", "16b", 0.0962, 0.4359, 0.8888]], "relaxed_in": "r²SCAN", "before_relaxation": {"source": "a calculated one from the Materials Project", "space_group": "Fdd2", "cell": {"a": 27.514, "b": 28.701, "c": 8.033}, "sites": [["Na", "8a", 0, 0, 0], ["Na", "8a", 0, 0, 0.4874], ["Na", "16b", 0.0017, 0.2464, 0.0188], ["Na", "16b", 0.0244, 0.377, 0.7335], ["Na", "16b", 0.0956, 0.1379, 0.3977], ["Na", "16b", 0.1123, 0.3429, 0.1733], ["Na", "16b", 0.1202, 0.4723, 0.2283], ["Nb", "16b", 0.01, 0.1153, 0.8022], ["Nb", "16b", 0.1226, 0.0062, 0.2976], ["S", "16b", 0.0008, 0.3441, 0.0608], ["S", "16b", 0.0499, 0.1591, 0.997], ["S", "16b", 0.0545, 0.05, 0.7463], ["S", "16b", 0.0567, 0.0529, 0.2491], ["S", "16b", 0.0638, 0.4061, 0.4133], ["S", "16b", 0.0773, 0.2878, 0.7456], ["S", "16b", 0.0842, 0.2477, 0.3047], ["S", "16b", 0.095, 0.4359, 0.8964]]}}, "notes_on_the_results": {"notes": ["DFT reaches this structure both by itself and after a learned potential has taken the relaxation's first steps. No distortion of lower symmetry was looked for, except any that an order of spins or orbitals brings, so the crystal may be unstable against one.", "Through its 6 S, each Na shares faces with 0 to 3 Na, edges with 3 to 7 Na and 1 to 2 Nb, and corners with 4 to 11 Na (Na–S–Na 95 to 164°) and 2 to 4 Nb. Through its 4 S, each Nb shares edges with 4 Na, and corners with 10 Na.", "The relaxed crystal is itself among the listed phases, one from the Materials Project, and the Materials Project or the COD lists a sample in its space group.", "No moments survive from a start with parallel spins.", "The band gap is direct, at Γ."]}, "run_times": {"relaxation_and_ground_state": ["The learned potential PET-MAD, first guess at the structure, which DFT may not use (64 atoms): 22 s on 4 vCPUs (AMD EPYC).", "r²SCAN single point, 3 runs (64 atoms): from 23 s (12 k-points, spin-polarised) to 54 s (24 k-points) on 16 vCPUs, summing to 1.8 min.", "r²SCAN relaxation, 2 runs (64 atoms): 16 s (5 k-points, 5 steps) and 61 s (12 k-points, 6 steps) on 16 vCPUs.", "r²SCAN single point with band energies, 2 runs (64 atoms, 12 k-points): 20 s (bands at 4 k-points) and 47 s (bands at 23 k-points) on 16 vCPUs (AMD EPYC).", "Together these used 69 vCPU-minutes."]}}